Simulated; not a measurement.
{"formula": "Cu2MgSnTe4", "space_group": "Pmn2_1", "property": "effective masses", "method": {"name": "r²SCAN+rVV10 without spin–orbit coupling or phonons, as the bare bands' conductivity masses, averaged over each edge's carriers at 300 K", "program": "The DFT code and BoltzTraP2 26.3.1"}, "notes": ["A carrier's mass is the harmonic mean over directions.", "The distance to the next band is the least at one k-point, among the states within 0.1 eV of the edge.", "Spin–orbit coupling on its heavy atoms can change the masses markedly.", "Coordinates of k are in the reciprocal axes of the conventional cell.", "The remaining notes are on the crystal's structure and ground state.", "r²SCAN+rVV10 puts Cu's and Ag's filled d levels too high, so such a compound's gap is typically 0.6 to 1.1 eV too narrow, and can close.", "With spin–orbit coupling a gap in r²SCAN+rVV10 is usually too narrow, so it needn't be nearer the real one than the gap without."], "caution": "Some of these results are doubtful; see the notes after them.", "values": {"electron_mass_mₑ": 0.43, "electron_masses_by_direction_mₑ": {"along a": 0.35, "along c": 0.41, "along b": 0.59}, "electron_density_of_states_mass_mₑ": 0.68, "effective_density_of_conduction_states_at_300_K_per_cm3": 1.4e+19, "conduction_bottom_at": "near k = (0, 0, 0.34)", "distance_to_the_next_conduction_band_eV": 0.12, "hole_mass_mₑ": 0.77, "hole_masses_by_direction_mₑ": {"along a": 0.5, "along b": 0.95, "along c": 1.2}, "hole_density_of_states_mass_mₑ": 0.97, "effective_density_of_valence_states_at_300_K_per_cm3": 2.4e+19, "valence_top_at": "Γ", "distance_to_the_next_valence_band_eV": 0.0}, "structure": {"cell": {"a": 8.724, "b": 7.537, "c": 7.184}, "sites": [["Cu", "4b", 0.2505, 0.1677, 0], ["Mg", "2a", 0, 0.662, 0.0028], ["Sn", "2a", 0, 0.3326, 0.502], ["Te", "2a", 0, 0.3082, 0.1133], ["Te", "2a", 0, 0.6863, 0.6146], ["Te", "4b", 0.2495, 0.8534, 0.1428]], "relaxed_in": "r²SCAN+rVV10", "starting_structure": "a calculated one from the Open Quantum Materials Database"}, "ground_state": {"method": "r²SCAN+rVV10", "program": "dft", "energy_above_hull_meV_per_atom": 35, "magnetic_order": "none"}, "notes_on_the_results": {"notes": ["The gap of these bands, 0.46 eV, is well under HSE06's with spin–orbit coupling, 0.77, so their edges may be other states than the real ones, or have other shapes.", "A check of the slopes at some points suggests that the interpolation makes the holes about 8% too heavy."], "on_the_method": {"known_error": "These bands' gap is far from HSE06's, which our tests don't cover, and a light band's mass can then be off by a factor of two or more."}}, "run_times": {"this_property": ["r²SCAN+rVV10 single point with band energies, 6 runs (16 atoms, 48 k-points): from 10 s (bands at 30 k-points) to 79 s (bands at 249 k-points) on 16 vCPUs (AMD EPYC), summing to 5.6 min.", "r²SCAN+rVV10 single point with band energies (16 atoms, 48 k-points, bands at 1 k-point): 34 s on 4 vCPUs (AMD EPYC).", "BoltzTraP2, band interpolation and Boltzmann transport (16 atoms, 6 bands, 666 irreducible k-points): 14 s on 4 vCPUs (Intel Xeon).", "Together these used 93 vCPU-minutes."]}}